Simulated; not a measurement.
{"formula": "MnTiVSe2S2", "space_group": "Cm", "property": "piezoelectric response", "method": {"name": "r²SCAN, from the Berry phases and stresses of strained cells, the Born charges and the vibrations at Γ, at 0 K, with those charges from Berry phases, and with the electronic permittivity in PBEsol+U (U = 3.9 eV on Mn and 2.4 eV on V), in its magnetic order and averaged over that order's domains", "program": "dft", "known_error": "In our tests of r²SCAN on three crystals like wurtzite, d₃₃ was 2 to 20% from the measured one, and a soft crystal's coefficients, or those whose electrons' and atoms' parts largely cancel, can be much further off; none of those tests was on a magnet."}, "notes": ["The coefficients are the independent ones of one structural domain, in Voigt's notation, with x along a and y in the plane of a and b. e is for a held strain, and d for a free crystal. Both change sign in the inverted crystal.", "The remaining notes are on the crystal's structure and ground state.", "r²SCAN can choose the wrong magnetic order, or give one to a crystal that really has none."], "caution": "The crystal's structure or ground state is in some doubt; see the notes after the results.", "values": {"largest_longitudinal_e_C_per_m2": 0.55, "largest_longitudinal_d_pC_per_N": 7.2, "largest_shear_d_pC_per_N": 12.7, "size_of_hydrostatic_d_pC_per_N": 3.2, "largest_longitudinal_g_mV_m_per_N": 40.4, "largest_thickness_coupling_k2_percent": 1.9, "largest_shear_thickness_coupling_k2_percent": 3.3, "largest_clamped_film_e31f_C_per_m2": 0.67, "largest_harvesting_figure_GPa": 2.5, "e_C_per_m2": {"e11": 0.25, "e12": -0.12, "e13": -0.57, "e15": -0.1, "e24": -0.13, "e26": 0.06, "e31": -0.03, "e32": 0.11, "e33": -0.31, "e35": -0.15}, "d_pC_per_N": {"d11": 4.2, "d12": -0.7, "d13": -6.1, "d15": -4.5, "d24": -3.3, "d26": 0.7, "d31": 0.0, "d32": 1.7, "d33": -3.6, "d35": -5.5}, "elastic_constants_GPa": {"C11": 109, "C12": 39.1, "C13": 32.6, "C22": 130, "C23": 34.5, "C33": 118, "C44": 38.9, "C55": 33.2, "C66": 43.2, "C15": -2.8, "C25": -2.1, "C35": -9.2, "C46": -7.9}}, "structure": {"cell": {"a": 13.544, "b": 3.576, "c": 6.207, "beta": 116.62}, "sites": [["Mn", "2a", 0, 0, 0], ["Ti", "2a", 0.2604, 0, 0.2179], ["V", "2a", 0.748, 0, 0.7925], ["Se", "2a", 0.3682, 0, 0.7051], ["Se", "2a", 0.6399, 0, 0.3158], ["S", "2a", 0.1303, 0, 0.8142], ["S", "2a", 0.8782, 0, 0.2145]], "relaxed_in": "r²SCAN", "starting_structure": "a calculated one from the Open Quantum Materials Database"}, "ground_state": {"method": "r²SCAN", "program": "dft", "energy_above_hull_meV_per_atom": 0, "magnetic_order": "antiferromagnetic"}, "notes_on_the_results": {"notes": ["Perturbation theory here doesn't take r²SCAN with spin, so the electronic permittivity, on which k² and g rest in part, is PBEsol+U's. HSE06 gave no electronic permittivity. The response to a field didn't converge with the k-points of our usual mesh, and no finer one was run. So PBEsol stood in for HSE06, with a U of 3.9 eV on Mn and 2.4 eV on V. In our tests PBEsol+U's value was 8 to 34% above HSE06's in seven magnets, and 81% in one with a narrow gap, so it doesn't compare well with another crystal's in HSE06.", "The longitudinal e is largest in size along (x, y, z) = (0.45, 0.00, 0.89), at −0.55 C/m². Of that, +0.05 comes from the electrons with the atoms held, and −0.60 from the atoms' shifts.", "A plate's most nearly longitudinal thickness vibration has a coupling k² of up to 1.9%, with the plate's normal along (x, y, z) = (0.49, 0.00, 0.87). Along it, the static permittivity with the cell held is 19.5, and the stiffness against stretching is 97 GPa. A shear thickness vibration's k² is up to 3.3%, with the normal along (x, y, z) = (0.86, 0.00, 0.52). Its motion is along (x, y, z) = (−0.44, 0.00, 0.90), with an e of 0.46 C/m² in size and a stiffness at zero field of 35.6 GPa. The static permittivity along that normal is 19.9.", "In a film that its substrate holds in the plane, the transverse coefficient e₃₁,f, which is the charge on its faces for a stretch in the plane, is up to 0.67 C/m² in size, with the film's normal along (x, y, z) = (1.00, 0.00, 0.04). With that normal, e₃₁,f is −0.67 C/m² for a stretch along (x, y, z) = (−0.04, 0.00, 1.00), against −0.21 for one across that. Of the −0.67, −0.12 comes from the electrons with the atoms held, and −0.55 from the atoms' shifts, to which the vibration at 167 cm⁻¹ (60% Mn and 22% Se, by kinetic energy) gives −0.29. The harvesting figure e₃₁,f²/ε is up to 2.5 GPa, with the normal along (x, y, z) = (1.00, 0.00, 0.03), where the film's relative permittivity is 19.8.", "In size, the largest longitudinal d is 7.2 pC/N, along (x, y, z) = (0.47, 0.00, 0.88). The largest voltage coefficient g of a plate with electrodes on its faces, which is d over the free crystal's permittivity, both along its normal, is 40.4 mV m/N, along (x, y, z) = (0.45, 0.00, 0.89). The largest shear coefficient of any cut is 12.7 pC/N in size, with the field along (x, y, z) = (0.87, 0.00, 0.48), and the shear in a plane that contains the field. The hydrostatic coefficient, which is the polarisation that an equal pressure on all sides gives, is 3.2 pC/N in size.", "For comparison, the crystal was relaxed again and calculated wholly in PBEsol, with a U of 3.9 eV on Mn and 2.4 eV on V. Its volume there is 0.4% smaller. Its gap on the k-mesh is then 0.38 eV. That gives a largest longitudinal e of 0.55 C/m² and d of 7.7 pC/N. That relaxation, and any run in PBEsol with phonons or Berry phases, count in this record's times, but not in its values.", "The remaining notes are on the crystal's structure and ground state.", "In its magnetic order, a distortion shifts atoms by up to 0.01 Å, which is averaged out in the structure that is given.", "Without a U, the gap in r²SCAN of a compound with moments on an open d shell can be several times too narrow."]}, "run_times": {"this_property": ["r²SCAN finite-difference Γ-point phonons with their ground state (14 atoms, 180 k-points, spin-polarised): 31 min on 16 vCPUs (Intel Xeon).", "r²SCAN single point with Berry-phase polarisation, 56 runs (14 atoms, spin-polarised): from 31 s (6×6×6 k-mesh) to 3.1 min (392 k-points) on 16 vCPUs, summing to 80 min.", "HSE06 single point (14 atoms, 36 k-points, spin-polarised): 72 s on 16 vCPUs (Intel Xeon).", "HSE06 DFPT permittivity and Born charges with their ground state (14 atoms, 36 k-points, spin-polarised): 48 min on 32 vCPUs (Intel Xeon).", "PBEsol+U single point, 12 runs (14 atoms, spin-polarised): from 9 s (3×3×3 k-mesh, light settings) to 34 s (48 k-points) on 4 vCPUs (AMD EPYC), summing to 3.5 min.", "PBEsol+U single point, 3 runs (14 atoms, spin-polarised): from 25 s to 38 s (both of those: 180 k-points) on 16 vCPUs (Intel Xeon), summing to 1.7 min.", "PBEsol+U search for the lowest filling of the orbitals, 3 runs (14 atoms, 8 k-points, spin-polarised, light settings): 5 to 13 s each on 4 vCPUs, summing to 27 s.", "PBEsol+U single point with band energies, 7 runs (14 atoms, 180 k-points, spin-polarised): from 28 s (bands at 30 k-points) to 89 s (bands at 260 k-points) on 16 vCPUs (Intel Xeon), summing to 6.0 min.", "PBEsol+U DFPT permittivity and Born charges with their ground state (14 atoms, 180 k-points, 384-point k-mesh for the density and further k-points of its own for the field's response, spin-polarised): 22 min on 32 vCPUs (Intel Xeon).", "PBEsol+U relaxation (14 atoms, 64 k-points, spin-polarised, 6 steps): 37 s on 16 vCPUs (Intel Xeon).", "PBEsol+U DFPT Γ-point phonons, permittivity and Born charges with their ground state (14 atoms, 180 k-points, 384-point k-mesh for the density and further k-points of its own for the field's response, spin-polarised): 48 min on 32 vCPUs (Intel Xeon).", "PBEsol+U single point with Berry-phase polarisation, 13 runs (14 atoms, 392 k-points, spin-polarised): 70 s to 2.2 min each on 16 vCPUs (Intel Xeon), summing to 19 min.", "Together these used 101 vCPU-hours."]}}